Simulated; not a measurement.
{"formula": "Ni3TeO6", "space_group": "R3", "property": "a magnetic insulator's quasiparticle gap, and each spin's band edges", "method": {"name": "spin-polarised G₀W₀, starting from the crystal as relaxed in r²SCAN+U (U = 2.4 eV on Ni)", "program": "VASP 6.6.1", "settings": {"start": "r²SCAN+U"}, "as_run": ["The shifts are those of like states in self-consistent r²SCAN+U, at the edges' k-points and others near them in energy. That run has a U of 4 eV, starts from the collinear filling of the d orbitals, and tries no other."], "by_quantity": ["band gap, least direct gap: G₀W₀ from r²SCAN+U", "band gap: G₀W₀ from r²SCAN+U with spin–orbit coupling"], "spin_orbit_shift_from": {"band gap": "r²SCAN+U"}, "in_general": "One step of many-body perturbation theory corrects each spin's band edges, in the ground state's magnetic order. Multiplets and phonons are left out, as is spin–orbit coupling unless named. Against 15 magnets' measured, mostly optical gaps, G₀W₀ from r²SCAN missed by 0.35 eV on average. From HSE06 it was near for Mn²⁺, and otherwise 0.8–1.8 eV too wide. In one more, nearly gapless in r²SCAN, both were far too narrow. VASP calculates every self-energy. Our own scripts extrapolate its results in mesh and basis, carry the basis's effect from state to state by a fit, interpolate between k-points, and add spin–orbit shifts from r²SCAN+U, or else PBEsol+U.", "caveats": ["In tests on several magnets, a second GW code with other pseudopotentials gave gaps up to 0.6 eV wider or narrower, which the stated numerical error doesn't cover."]}, "notes": ["G₀W₀ from r²SCAN+U, by VASP, on its structure and magnetic order from r²SCAN+U, with the screening's full dependence on frequency and without spin–orbit coupling or phonons. The start has a U of 2.4 eV on Ni, on which the result depends. G₀W₀'s self-energy takes that term's place."], "caution": "Some of these results are doubtful; see the notes after them.", "structure": {"cell": {"a": 5.117, "c": 13.805}, "sites": [["Ni", "3a", 0, 0, 0], ["Ni", "3a", 0, 0, 0.2026], ["Ni", "3a", 0, 0, 0.4933], ["Te", "3a", 0, 0, 0.694], ["O", "9b", 0.0309, 0.6916, 0.7641], ["O", "9b", 0.0406, 0.3706, 0.2694]], "relaxed_in": "r²SCAN+U (U = 2.4 eV on Ni)", "starting_structure": "a measured one from the Crystallography Open Database"}, "values": {"band_gap_by_G₀W₀_from_r²SCAN+U_in_eV": 3.46, "least_direct_gap_within_one_spin_by_G₀W₀_from_r²SCAN+U_in_eV": 3.54, "splitting_of_the_conduction_edge_between_the_spins_by_G₀W₀_from_r²SCAN+U_in_eV": 0, "splitting_of_the_valence_edge_between_the_spins_by_G₀W₀_from_r²SCAN+U_in_eV": 0, "edges_in_opposite_spins_by_G₀W₀_from_r²SCAN+U": false, "band_gap_of_the_r²SCAN+U_run_from_which_G₀W₀_starts_in_eV": 2.27, "margin_from_the_conduction_edge_up_to_the_lowest_empty_d_level_by_G₀W₀_from_r²SCAN+U_in_eV": 1.26, "band_gap_by_G₀W₀_from_r²SCAN+U_with_spin–orbit_coupling_in_eV": 3.46, "splitting_of_the_conduction_edge_between_the_spins_by_G₀W₀_from_r²SCAN+U_with_spin–orbit_coupling_in_eV": 0, "margin_from_the_conduction_edge_up_to_the_lowest_empty_d_level_by_G₀W₀_from_r²SCAN+U_with_spin–orbit_coupling_in_eV": 1.26}, "notes_on_the_results": {"notes": ["Band gap by G₀W₀: 3.46 eV, indirect. The least direct gap is 3.54 eV. That is in the zone of the magnetic cell, which is twice as large as the crystal's primitive cell and folds its bands.", "By their charge within the atoms' spheres, at the nearest k-points that were calculated, the states at the top are 49% O p and 39% Ni d, and those at the bottom 24% O p, 19% Te s and 18% O s. At the k-points that were calculated, the lowest empty level with 35% or more of its charge in d orbitals lies 1.26 eV above the bottom. It has 39% in them, with most on Ni. In r²SCAN+U that margin is 1.04 eV. The bands are mixed, so counting d levels from another share moves G₀W₀'s margin, to 1.99 eV from 50%. In these runs r²SCAN+U's own gap is 2.27 eV. The electrons' permittivity ε∞, in the RPA on r²SCAN+U's orbitals, is 4.3 on the finest mesh. The quasiparticles' weights Z are 0.75 at the top and 0.81 at the bottom.", "Convergence: meshes of 8 and 16 k-points, with the screening and the empty bands cut off at 100 eV, put the two edge states 3.42 eV apart. Extrapolating the mesh changes that by 0.00 eV, and extrapolating the basis by +0.04 eV. These steps are numerical, and only their sum is G₀W₀'s gap. The basis's effect was found on a coarse mesh, in the chemical cell with parallel spins, with cutoffs of up to 400 eV, and carried to these states by a fit on their orbitals. The gap's numerical error is about ±0.17 eV, mostly from the basis.", "With spin–orbit coupling and the spins along c, the gap is 3.46 eV and the lowest empty d level lies 1.26 eV above the bottom. The shifts are those of like states in self-consistent r²SCAN+U, at the edges' k-points and others near them in energy. That run has a U of 4 eV, starts from the collinear filling of the d orbitals, and tries no other."], "on_the_method": {"caveats": ["Its least direct gap is in the zone of its magnetic cell, which is larger than the crystal's primitive cell and folds its bands, so an indirect gap can appear direct.", "The gap's numerical error is about ±0.17 eV, mostly from the basis."], "uncertainty_of_the_calculation": {"band gap": "0.17 eV"}}}, "run_times": {"this_calculation": ["VASP, G₀W₀@r²SCAN+U quasiparticle energies with their ground state, 4 runs (spin-polarised): from 1.9 min (10 atoms, 4 k-points, 288 bands, 100 eV screening cutoff) to 20 min (20 atoms, 16 k-points, 592 bands, 100 eV screening cutoff) on 16 vCPUs, summing to 47 min.", "VASP, G₀W₀@r²SCAN+U quasiparticle energies with their ground state (10 atoms, 4 k-points, 1,952 bands, 400 eV screening cutoff, spin-polarised): 21 min on 32 vCPUs (AMD EPYC).", "VASP, r²SCAN+U band energies with and without spin–orbit coupling, including their ground state (20 atoms, 4 k-points, spin-polarised): 15 min on 16 vCPUs (AMD EPYC).", "Together these used 28 vCPU-hours."]}}